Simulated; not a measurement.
{"formula": "In7AlP8", "space_group": "F-43m", "property": "point defect", "of": {"defect": "P vacancy", "site": ["P", "16e", 0.875, 0.875, 0.875]}, "method": {"name": "DD-RSH-CAM supercell at one k-point, with the atoms held where r²SCAN+rVV10 left them after a search in PBEsol, and corrected for its size", "program": "VASP 6.6.1, with our DFT code for the band gap and the permittivities, and pydefect 0.10.1 for the correction", "known_error": "Seven anion vacancies' levels were 0.2 eV from measured ones on average."}, "notes": ["The remaining notes are on the crystal's structure and ground state.", "The gap in r²SCAN+rVV10 is typically 20 to 30% too narrow, by our tests."], "caution": "Some of these results are doubtful; see the notes after them.", "values": {"host_band_gap_eV": 1.75, "stable_charges": [3, 1, 0, -1], "transition_levels": [{"charges": "+3/+1", "above_valence_band_eV": 0.1, "below_conduction_band_eV": 1.65}, {"charges": "+1/0", "above_valence_band_eV": 1.2, "below_conduction_band_eV": 0.55}, {"charges": "0/-1", "above_valence_band_eV": 1.24, "below_conduction_band_eV": 0.5}]}, "structure": {"cell": {"a": 11.663}, "sites": [["In", "4a", 0, 0, 0], ["In", "24g", 0.0006, 0.25, 0.25], ["Al", "4b", 0.5, 0.5, 0.5], ["P", "16e", 0.3806, 0.3806, 0.3806], ["P", "16e", 0.875, 0.875, 0.875]], "relaxed_in": "r²SCAN+rVV10", "starting_structure": "an ordered model of a disordered alloy, made by putting other elements into a structure from the Materials Project or the Crystallography Open Database and relaxing it with the learned potential PET-OMat"}, "ground_state": {"method": "r²SCAN+rVV10", "program": "our DFT code", "energy_above_hull_meV_per_atom": 9, "magnetic_order": "none"}, "notes_on_the_results": {"notes": ["Charges from +3 to −3 were calculated, in a supercell of 64 atoms whose images lie 11.7 Å apart. There, at one mean-value k-point, away from Γ, VASP relaxed 20 defect structures with PBEsol, and then, with r²SCAN+rVV10, the best at each charge that the defect held. A relaxation stops, often at its first step in the second functional, once it is predicted to gain under 4 meV more in the first or 8 meV in the second, and that gain is counted. One that runs out of steps may have up to 50 meV left. The size correction (after Kumagai and Oba) uses a static permittivity of 12.0. Of two sites it is on the one that is lowest at a charge of +3, by 0.66 eV in PBEsol. Its other charges were started only there, and on another site its levels may differ.", "VASP then ran DD-RSH-CAM on seven of the defect's structures and on the perfect cell, with the atoms held. Those are the states that were stable in r²SCAN or might become so, and the hybrid hasn't tested any other charge. The valence-band top is the perfect cell's highest level, moved by r²SCAN's step from its k-point to the true top, and the gap of 1.7 eV is DD-RSH-CAM's by our DFT code. DD-RSH-CAM's share of exact exchange falls from 100% at short range to 11% at long range, which is the inverse of the crystal's electronic permittivity, and is half way between at 0.4 Å.", "As the Fermi level rises through the gap, the defect's charge goes from +3 to +1, then 0, then −1. (+3/+1) lies 0.10 eV above the valence-band top and 1.65 eV below the conduction-band bottom. It takes more than one electron at once (negative U), and there the charge +2 lies 0.16 eV higher. (+1/0) lies 1.20 eV above the valence-band top and 0.55 eV below the conduction-band bottom. (0/−1) lies 1.24 eV above the valence-band top and 0.50 eV below the conduction-band bottom.", "Counting from the valence-band top, the study from r²SCAN+rVV10's energies, in HSE06's gap of 1.7 eV, has (+1/0) at 1.05 eV; (0/−1) at 1.10 eV. That puts (+1/0) 0.65 eV and (0/−1) 0.60 eV below HSE06's conduction-band bottom.", "At a charge of +3, its 4 nearest In (at first 2.53 Å away) move about 0.45 Å outwards. At a charge of +1, its 4 nearest In (at first 2.53 Å away) move by up to 0.4 Å outwards and 0.5 Å inwards. At a charge of 0, with one unpaired electron and 37% of the atoms' spin on one In, its 4 nearest In (at first 2.53 Å away) move by 0.1 to 0.6 Å inwards. At a charge of −1, its 4 nearest In (at first 2.53 Å away) move by 0.3 to 0.5 Å inwards.", "That near the valence-band top, and at so high a charge, (+3/+1) may not lie in the gap at all, given the error of the correction for the cell's size.", "The charge 0 is stable by only 0.02 eV, which is within this method's error, so it may not be stable at all."]}, "run_times": {"this_property": ["Our DFT code, r²SCAN DFPT permittivity and Born charges with their ground state (16 atoms, 4×4×4 k-mesh, 4×4×4 k-mesh for the density and further k-points of its own for the field's response): 43 s on 16 vCPUs (AMD EPYC).", "Our DFT code, RPA@r²SCAN dielectric matrix at one q-point with its ground state (16 atoms, 1 k-point, 1,654 empty bands, 150 eV screening cutoff): 37 s on 16 vCPUs (AMD EPYC).", "Our DFT code, DD-RSH-CAM single point (16 atoms, 4×4×4 k-mesh): 54 s on 16 vCPUs (AMD EPYC).", "Our DFT code, r²SCAN single point, 2 runs (16 atoms): 6 s (3×3×3 k-mesh) and 10 s (5×5×5 k-mesh) on 4 vCPUs (AMD EPYC).", "Our DFT code, r²SCAN single point with band energies, 3 runs (16 atoms): from 11 s (3×3×3 k-mesh, bands at 2 k-points) to 17 s (4×4×4 k-mesh, bands at 4 k-points) on 4 vCPUs (AMD EPYC), summing to 42 s.", "Our DFT code, HSE06 single point (16 atoms, 4×4×4 k-mesh): 47 s on 16 vCPUs (AMD EPYC).", "Our DFT code, r²SCAN DFPT Γ-point phonons, permittivity and Born charges with their ground state (16 atoms, 4×4×4 k-mesh, 4×4×4 k-mesh for the density and further k-points of its own for the field's response): 74 s on 16 vCPUs (AMD EPYC).", "pydefect, finite-size charge corrections, 29 runs: 2 to 3 s each on 4 vCPUs, summing to 65 s.", "Its runs, timed or not, include those on the perfect crystal, and the semilocal search for the defect's structures."]}}